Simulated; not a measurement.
{"step": "CH2C(CH)CH2* → CH2CCH2* + CH*", "face": "IrAl(110)", "about": "Part of a network of reactions for the thermal atomic layer deposition of IrAl on itself. The slab was cut from the crystal at rev-vdW-DF2's lattice (a = 3.006 Å), and is 6.5 Å thick, with its lowest 50% of atoms held and Al and Ir outermost. In rev-vdW-DF2 it had the lowest surface energy, by only 1 to 3%, of 8 endings of 5 low-index faces that aren't polar, each in its smallest cell, at chemical potentials midway between those of the film's equilibria with its two neighbouring solids. In rev-vdW-DF2's tests of this slab with Cl, CO and an adatom, a finer k-mesh than the energies' moved an energy of adsorption by up to 0.04 eV (2.2%), a wider cell (where the site was the same) by 0.02 eV (1.0%), and more held layers by 0.08 eV (4.1%), where the percentages are of those energies' mean size.", "method": "Plane-wave PAW DFT in our DFT code. rev-vdW-DF2 made the structures and vibrations, from starts that learned potentials proposed, and r²SCAN+rVV10, optB88-vdW and RPBE are single points on those structures. optB88-vdW is close kin to rev-vdW-DF2, so their agreement shows little, and RPBE has no dispersion, so it binds large fragments too weakly. A star marks what is adsorbed. Each fragment is alone in its cell on a clean face, where a film that grows is crowded and rough. Energies are electronic, with no zero-point energy unless they say so. The slab is Al32Ir32, with its lowest 32 atoms held, in a cell of 1.02 nm² by 22.5 Å, with a dipole correction. Its k-mesh is 2×2 shifted for structures and 3×3 for energies, which are extrapolated from a Gaussian smearing of 0.2 eV. Each energy had a search for lower electronic states. rev-vdW-DF2's also tested for a magnet, and the other methods have spin only where it found one. Wavenumbers are with the slab held still, so by the reduced mass the stretch of a bond to one of its atoms is too low, by up to about half where that atom is much the lighter. Reactants and products are each at their lowest found, and apart, from runs that aren't among those timed here. Atoms count as bonded within 1.22 times the sum of their covalent radii plus 0.1 Å, and hollows of different stacking aren't told apart.", "search": "The learned potential PET-MAD began 18 scans and 40 guesses with the bonds half made, and refined the lowest, which it also tried at 24 other places. Another learned potential climbed from 32 copies of the lowest tops. DFT tried 1 of the lowest paths, and a lower one may exist. Moves between sites and conformers are taken to be faster than the step. One calculator jumped between all these structures, which is the likely cause of any warning on its trajectory's energy.", "known_errors": ["Against 15 barriers of small molecules on Ru, Rh, Ir and NiAl, derived from measurements (three are those of functionals that match molecular beams, one of them RPBE), the mean absolute error was 0.41 eV (46% of the mean size) in rev-vdW-DF2, 0.50 (55%) in r²SCAN+rVV10, 0.35 (39%) in optB88-vdW and 0.16 (18%) in RPBE. On average rev-vdW-DF2 put the 7 from the gas 0.56 eV (77%) too low, the 5 splittings on the surface 0.29 eV (31%) too low and the 3 recombinations 0.28 eV (22%) too high. In rev-vdW-DF2, 29 differences between them of over 0.2 eV (0.87 on average) were 58% off, and 86% had the right sign. So rev-vdW-DF2 missed our pass mark (0.2 eV and 25%, with differences under 50% off and 85% right in sign). RPBE met it. Trends between faces are barely tested. No measured case had a halogen, a precursor or a large ligand, or was on Mo or a silicide.", "A random 162 steps were searched again on PET-MAD alone, about three times as hard and from another seed. In rev-vdW-DF2 its top was over 0.1 eV lower (about 14% of a typical barrier) in 24, and that much higher in 11. Only 10 of the lower ones were converged saddles that lead to the products, and those were at most 0.5 eV lower.", "As a test of the program alone, VASP made r²SCAN+rVV10 single points on the same structures for 1099 steps of smaller fragments without spin. Its barriers differed from our DFT code's by a mean 0.004 eV (0.6% of their mean size), and by at most 0.03."], "outcome": "The top is a saddle that was converged on DFT's forces, with a negative curvature along its mode. DFT relaxations from its two sides gave the structures before and after it. Those could stop at 0.05 eV/Å, so either may be a shelf and no true minimum.", "top_above_the_reactants_eV": {"rev-vdW-DF2": 0.63, "r²SCAN+rVV10": 0.63, "optB88-vdW": 0.69, "RPBE": 0.63, "range": "0.06 eV, 9% of their mean size (0.06 eV without RPBE)"}, "reaction_energy_eV": {"rev-vdW-DF2": 0.27, "r²SCAN+rVV10": 0.26, "optB88-vdW": 0.28, "RPBE": 0.21, "range": "0.07 eV, 27% of their mean size (0.02 eV without RPBE)", "signs": "agree"}, "rates": {"about": "By transition-state theory, at kT/h over the highest in free energy of the top and the two sides, with no tunnelling, diffusion or count of equivalent paths. Where two fragments meet, a constant is per site, and is to be multiplied by both coverages. The adsorbate's atoms vibrate harmonically on a rigid slab, with imaginary modes and those under 50 cm⁻¹ raised to that, which understates the entropy of what is loosely bound.", "°C": [200, 300, 400], "forward": {"rev-vdW-DF2_zero_point_change_to_the_top_eV": -0.12, "rev-vdW-DF2_prefactor_over_the_top_at_300_°C_per_s": "1.5e+13", "log10_rate_constant_per_s": {"rev-vdW-DF2": [7.6, 8.6, 9.4], "r²SCAN+rVV10": [7.6, 8.7, 9.4], "optB88-vdW": [7.0, 8.2, 9.0], "RPBE": [7.6, 8.6, 9.4], "range": [0.6, 0.5, 0.4], "range_without_RPBE": [0.6, 0.5, 0.4]}}, "backward": {"rev-vdW-DF2_zero_point_change_to_the_top_eV": -0.02, "rev-vdW-DF2_prefactor_over_the_top_at_300_°C_per_s": "2.0e+12", "log10_rate_constant_per_s": {"rev-vdW-DF2": [8.6, 9.3, 9.7], "r²SCAN+rVV10": [8.6, 9.3, 9.7], "optB88-vdW": [8.2, 8.9, 9.4], "RPBE": [8.0, 8.8, 9.3], "range": [0.6, 0.5, 0.4], "range_without_RPBE": [0.4, 0.4, 0.3]}}}, "in_rev-vdW-DF2": {"apart": {"CH2C(CH)CH2*": "C to 1 Al and 1 Ir; C to 1 Ir (×3)", "CH2CCH2*": "C to 1 Ir (×2); C to 1 Al", "CH*": "C to 2 Ir"}, "along_the_path": {"before": {"eV_against_the_top_on_the_structures_mesh": -0.63, "parting_C1–C3_Å": 1.44, "bonded": "C to 1 Al and 2 Ir; C to 1 Al; C to 1 Ir (×2)"}, "top": {"eV_against_the_top_on_the_structures_mesh": 0.0, "parting_C1–C3_Å": 2.27, "bonded": "C to 1 Al and 2 Ir; C to 1 Al and 1 Ir; C to 1 Ir (×2)"}, "after": {"eV_against_the_top_on_the_structures_mesh": -0.22, "parting_C1–C3_Å": 3.23, "bonded": "C to 1 Al and 2 Ir; C to 1 Al; C to 1 Ir (×2)"}}, "at_the_top": {"bonds_to_the_slab_Å": {"C1–Al(s)": [2.05], "C1–Ir(s)": [2.07, 2.11], "C3–Al(s)": [2.05], "C3–Ir(s)": [2.47], "C4–Ir(s)": [2.23], "C7–Ir(s)": [2.19]}, "own_bonds_Å": {"C1–H2": 1.09, "C3–C4": 1.42, "C4–H5": 1.1, "C4–H6": 1.1, "C3–C7": 1.46, "C7–H8": 1.1, "C7–H9": 1.1}, "bader_charge_e": -1.14, "bader_charges_e": {"C1": -0.62, "H2": 0.09, "C3": -0.46, "C4": -0.11, "H5": 0.04, "H6": 0.01, "C7": -0.12, "H8": 0.01, "H9": 0.03}, "work_function_eV": {"clean": 5.22, "with_it": 4.55}, "d_band_centre_of_the_bonded_atoms_when_clean_eV": -1.69, "largest_move_of_a_slab_atom_Å": 0.32, "wavenumbers_cm-1": "78i 112 183 235 333 377 405 422 514 596 714 744 755 849 893 931 961 998 1105 1289 1402 1427 2935 2951 2985 3025 3051", "structure_Å": "C1 0.00 0.00 1.18; H2 -0.07 0.06 2.27; C3 1.77 -1.38 1.54; C4 1.41 -2.68 1.98; H5 2.05 -3.17 2.73; H6 0.35 -2.87 2.17; C7 2.97 -0.63 1.86; H8 2.75 0.39 2.20; H9 3.66 -1.12 2.57; Al(s) 1.19 -0.74 -0.32; Ir(s) 0.21 1.64 -0.12; Ir(s) -1.45 -0.65 -0.15; Ir(s) 2.03 -3.21 -0.10; Ir(s) 3.82 -0.74 -0.15"}}, "run_times": ["a search for a fragment's poses with the learned potential PET-MAD (73 atoms): 330 s on 16 vCPUs (AMD EPYC).", "a search for a step's saddles with the learned potential PET-MAD (73 atoms): 321 s on 16 vCPUs (Intel Xeon).", "rev-vdW-DF2 search for a saddle and its ends in our DFT code, with the learned potential PET-MAD choosing the steps (73 atoms): 328 s on 16 vCPUs (Intel Xeon).", "rev-vdW-DF2 relaxation of a slab in our DFT code (64 atoms): 18 s on 16 vCPUs (AMD EPYC).", "rev-vdW-DF2 single point on a slab in our DFT code, with a search for lower electronic states, 3 runs (64 to 73 atoms): 18 to 280 s each on 16 vCPUs (AMD EPYC, Intel Xeon).", "r²SCAN+rVV10 single point on a slab in our DFT code, with a search for lower electronic states, 2 runs (64 to 73 atoms): 67 to 81 s each on 16 vCPUs (AMD EPYC).", "optB88-vdW single point on a slab in our DFT code, with a search for lower electronic states, 2 runs (64 to 73 atoms): 24 to 28 s each on 16 vCPUs (AMD EPYC).", "RPBE single point on a slab in our DFT code, with a search for lower electronic states, 2 runs (64 to 73 atoms): 18 to 35 s each on 16 vCPUs (AMD EPYC).", "searches for saddles and their ends with a learned potential, and not DFT (73 atoms): 5 s on one shared H100.", "rev-vdW-DF2 force constants of an adsorbate by finite differences in our DFT code, 2 runs (73 atoms): 380 to 427 s each on 16 vCPUs (AMD EPYC, Intel Xeon)."]}